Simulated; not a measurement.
{"formula": "C12H20Cl2CuN4O12", "space_group": "P-1", "property": "effective masses", "method": {"name": "r²SCAN+rVV10 without spin–orbit coupling or phonons, as the bare bands' conductivity masses, averaged over each edge's carriers at 300 K", "program": "The DFT code and BoltzTraP2 26.3.1"}, "notes": ["A carrier's mass is the harmonic mean over directions.", "The distance to the next band is the least at one k-point, among the states within 0.1 eV of the edge.", "A density-of-states mass is that of one band with both spins which would hold as many carriers.", "The moments are held in their order, which a real crystal may have lost at 300 K. Another order, even of nearly the same energy, can halve or double a heavy mass.", "Values are capped at 50 mₑ. A heavier mass is only rough, and the interpolation's noise can make it far too light.", "Coordinates of k are in the reciprocal axes of the conventional cell.", "The remaining notes are on the crystal's structure and ground state.", "Without a U, the gap in r²SCAN+rVV10 of a compound with moments on an open d shell can be several times too narrow.", "r²SCAN+rVV10 can choose the wrong magnetic order, or give one to a crystal that really has none."], "caution": "Some of these results are doubtful; see the notes after them.", "values": {"electron_mass_mₑ": "over 50", "electron_masses_by_direction_mₑ": {"at 2° from [110]": "over 50", "at 9° from the normal to the ab plane": "over 50", "at 11° from [1−10]": "over 50"}, "electron_density_of_states_mass_mₑ": 16, "effective_density_of_conduction_states_at_300_K_per_cm3": 1.6e+21, "conduction_bottom_at": "zone-boundary point k = (0.5, 0, 0)", "distance_to_the_next_conduction_band_of_its_spin_eV": 1.69, "distance_to_the_conduction_bottom_of_the_other_spin_eV": 1.66, "hole_mass_mₑ": "over 50", "hole_masses_by_direction_mₑ": {"at 8° from [110]": 47, "at 19° from [1−10]": "over 50", "at 7° from c": "over 50"}, "hole_density_of_states_mass_mₑ": 11, "effective_density_of_valence_states_at_300_K_per_cm3": 9.5e+20, "valence_top_at": "zone-boundary point k = (0, 0.5, −0.5)", "distance_to_the_next_valence_band_of_its_spin_eV": 0.82, "distance_to_the_valence_top_of_the_other_spin_eV": 0.52}, "structure": {"cell": {"a": 6.904, "b": 8.054, "c": 9.38, "alpha": 89.57, "beta": 71.03, "gamma": 74.75}, "sites": [["N", "2i", 0.1593, 0.1661, 0.0321], ["N", "2i", 0.2564, 0.8724, 0.8381], ["H", "2i", 0.0279, 0.1557, 0.3197], ["H", "2i", 0.1166, 0.6239, 0.6446], ["H", "2i", 0.2243, 0.4732, 0.9353], ["H", "2i", 0.402, 0.3892, 0.0332], ["H", "2i", 0.3715, 0.9392, 0.1981], ["H", "2i", 0.4451, 0.0963, 0.7015], ["H", "2i", 0.4206, 0.7042, 0.4887], ["H", "2i", 0.4332, 0.1914, 0.4324], ["H", "2i", 0.4414, 0.4031, 0.3931], ["H", "2i", 0.5003, 0.3723, 0.832], ["Cu", "1a", 0, 0, 0], ["C", "2i", 0.0718, 0.7389, 0.7211], ["C", "2i", 0.2696, 0.7844, 0.7206], ["C", "2i", 0.3176, 0.2, 0.9312], ["C", "2i", 0.3648, 0.3693, 0.931], ["C", "2i", 0.4662, 0.0628, 0.8101], ["C", "2i", 0.465, 0.7224, 0.5877], ["O", "2i", 0.0421, 0.309, 0.137], ["O", "2i", 0.1284, 0.341, 0.708], ["O", "2i", 0.1152, 0.8223, 0.1845], ["O", "2i", 0.1244, 0.1028, 0.5639], ["O", "2i", 0.1639, 0.6419, 0.3766], ["O", "2i", 0.4528, 0.8923, 0.8396], ["Cl", "2i", 0.0053, 0.7544, 0.3236]], "relaxed_in": "r²SCAN+rVV10", "starting_structure": "a measured one from the Crystallography Open Database"}, "ground_state": {"method": "r²SCAN+rVV10", "program": "dft", "energy_above_hull_meV_per_atom": 672, "magnetic_order": "ferromagnetic", "kind_of_order_is_decided_in_this_method": false}, "notes_on_the_results": {"notes": ["Electrons, whose edge lies at the zone-boundary point k = (0.5, 0, 0): 130 mₑ at 2° from [110], 1800 at 9° from the normal to the ab plane and 4000 at 11° from [1−10], with a harmonic mean of 350. Their density-of-states mass, that of one band with both spins which would hold as many carriers as all their valleys do, is 15.9 mₑ. At the edge's own wavevector, the next band of its spin lies 1.69 eV higher. Among the states within 0.1 eV of the edge, that vertical distance is no smaller. The other spin's edge lies about 1.66 eV higher.", "Holes, whose edge lies at the zone-boundary point k = (0, 0.5, −0.5): 47.0 mₑ at 8° from [110], 98 at 19° from [1−10] and 210 at 7° from c, with a harmonic mean of 83. Their density-of-states mass, that of one band with both spins which would hold as many carriers as all their valleys do, is 11.3 mₑ. At the edge's own wavevector, the next band of its spin lies 0.97 eV lower. Among the states within 0.1 eV of the edge, that vertical distance falls to about 0.82 eV. The other spin's edge lies about 0.52 eV lower.", "HSE06 puts the conduction bottom at zone-boundary point k = (0, 0.5, 0), so the electrons' masses may differ from these.", "The gap of these bands, 1.54 eV, is well under HSE06's, 3.60, but HSE06 can overstate the gaps of such compounds, so either may be the nearer.", "The remaining notes are on the crystal's structure and ground state.", "The magnetic order is undecided, since the lowest states are too close to rank with confidence."], "on_the_method": {"known_error": "We have no test on magnets or on crystals of molecules or on bands as narrow as its electrons' and holes', whose masses depend strongly on the functional, and whose real carriers often hop as small polarons."}}, "run_times": {"this_property": ["r²SCAN+rVV10 single point with band energies, 4 runs (51 atoms, 96 k-points, spin-polarised): from 46 s (bands at 40 k-points) to 98 s (bands at 320 k-points) on 16 vCPUs (Intel Xeon), summing to 5.2 min.", "BoltzTraP2, band interpolation and Boltzmann transport (51 atoms, 2 bands, 61 irreducible k-points): 2 s on 4 vCPUs (AMD EPYC).", "Together these used 84 vCPU-minutes."]}}